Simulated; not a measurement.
{"formula": "Sc3GaO6", "space_group": "R-3", "property": "point defect", "of": {"defect": "Sm on Sc's site"}, "method": {"name": "r²SCAN supercell at one k-point, searched from several starting structures in PBEsol, relaxed in VASP, given its energies by single points in our DFT code, corrected for its size, and set against HSE06's band edges, with the 4f electrons of Sm held in the core, as many as Sm³⁺ has", "program": "VASP 6.6.1 for the supercells' structures, with our DFT code for their energies, our DFT code for the band edges and the permittivity, and pydefect 0.10.1 for the correction", "known_error": "This sort of defect wasn't checked systematically, but donors' levels deeper than 0.1 eV were 0.4 eV from measured ones on average, and anion vacancies' 0.6 eV; any level at which the 4f shell of Sm gains or loses an electron is missing, and so is any charge that needs one, and localised holes were up to 0.8 eV too deep; formation energies were 0.5 eV off for Schottky and Frenkel pairs, nearly all in halides, and a like calculation of neutral oxygen vacancies was 0.8 eV off. All those tests but the oxygen vacancies' had VASP's energies for the supercells, and not our DFT code's. The cells weren't relaxed again in our DFT code, which would usually change the energies only slightly. A capture's relaxation and emission peak are more sensitive to that."}, "notes": ["Charges from +2 to −2 were calculated, in a supercell of 80 atoms whose images lie 10.2 Å apart. There, at one mean-value k-point, away from Γ, VASP relaxed 14 defect structures with PBEsol, and then, with r²SCAN, the best at each charge that the defect held. A relaxation stops, often at its first step in the second functional, once it is predicted to gain under 4 meV more in the first or 8 meV in the second, and that gain is counted. One that runs out of steps may have up to 50 meV left. The size correction (after Kumagai and Oba) uses a static permittivity of 12.9 to 14.4 by axis.", "The 4f electrons of Sm are held in the core, so any band edge, level or trapping that they would bring is left out.", "O₂ is taken as no richer than at 1000 K and 1 bar, and all else is at 0 K.", "An electron that might trap itself beside it wasn't sought. Only the nearest neighbours are listed, so longer bonds may be left out. HSE06 often makes so wide a gap too narrow, by a few tenths of an eV or, in the widest, by over 2 eV, so levels may lie further from one edge or both than is given, and one just inside the true gap may be missed. The edges' error also passes into the formation energies of charged states, and of those with a shallow or localised carrier.", "The remaining notes are on the crystal's structure and ground state.", "The gap in r²SCAN is typically 20 to 30% too narrow, by our tests."], "caution": "The crystal's structure or ground state is in some doubt; see the notes after the results.", "structure": {"cell": {"a": 8.773, "c": 10.228}, "sites": [["Sc", "18f", 0.0421, 0.2673, 0.2057], ["Ga", "3a", 0, 0, 0], ["Ga", "3b", 0, 0, 0.5], ["O", "18f", 0.0253, 0.2077, 0.4006], ["O", "18f", 0.0272, 0.1867, 0.8791]], "relaxed_in": "r²SCAN", "starting_structure": "a calculated one from the Alexandria database"}, "values": {"host_band_gap_eV": 6.26, "stable_charges": [1, 0], "transition_levels": [{"charges": "+1/0", "above_valence_band_eV": 0.62, "below_conduction_band_eV": 5.64, "kind": "hole localised at the defect"}], "formation_energy_with_fermi_level_at_valence_band_top_eV": {"+2": null, "+1": 0.52, "0": 1.14}, "formation_energy_with_fermi_level_in_mid_gap_eV": 1.14, "growth_for_these_energies": {"favours_the_defect": "most", "chemical_potentials_from_elements_at_0_K_eV": {"Sm": -4.83, "Sc": -4.6}, "in_equilibrium_with": ["the phases into which the crystal would decompose, in its place", "solid Sc₂O₃ from the Materials Project", "solid Sm₃Ga₅O₁₂ from the Materials Project"]}, "unpaired_electrons_outside_4f_shells": {"+1": 1, "0": 0}, "capture_of_a_carrier": {"charge_before": 1, "captures": "electron", "zero_phonon_line_eV": 5.64, "relaxation_energy_eV": 1.06, "mean_phonon_energy_meV": 65, "huang_rhys_factor": 16.2, "classical_barrier_to_nonradiative_capture_eV": 4.94, "emission_peak_if_radiative_eV": 4.58, "emission_width_at_300_K_eV": 0.67}}, "ground_state": {"method": "r²SCAN", "program": "our DFT code", "energy_above_hull_meV_per_atom": 11, "magnetic_order": "none"}, "notes_on_the_results": {"notes": ["Aligned by the mean electrostatic potential, HSE06's valence-band top lies 0.72 eV below r²SCAN's, and its conduction-band bottom 0.58 eV above r²SCAN's, whose gap is 4.96 eV with the supercell's settings. Unless it is said below, a deep level stays put while those edges move, so its depth changes by that edge's shift.", "The formation energies and levels are from single points in our DFT code with r²SCAN, at the same k-point, on the structures that VASP relaxed: the perfect cell's and the defect's at charges of +2 and 0, and also as the trapped hole distorts it. The elements' energies are our DFT code's too, as the chemical potentials are. The structures, the spins, the orbitals that decide which states count and the relaxation that follows a capture are VASP's. So are r²SCAN's own gap and band edges above, and the energy by which the perfect crystal traps a carrier, which therefore compares only roughly with the energies here. Our DFT code holds the 4f electrons of Sm in the core too, with an f projector that was set by agreement with VASP.", "At the level (+1/0) the hole is localised on a pair of O that were 2.58 Å apart. Its energy is taken from the orbital that it empties, in the distorted cell with that orbital filled, since r²SCAN would spread it out, and moves with the valence-band top from r²SCAN to HSE06.", "At a charge of 0, it has 6 O at 2.21 to 2.32 Å, where Sc had 6 O at 2.05 to 2.18 Å. At a charge of +1 the defect has the localised hole. It is shared by two O, which close from 2.58 to 2.32 Å and hold 38% and 35% of its orbital.", "At a charge of +2 it or the atoms near it can rearrange, but the best such structure that was found didn't come out stable: it has 6 O at 2.20 to 2.30 Å, where Sc had 6 O at 2.05 to 2.18 Å, and lies 0.5 Å off the site.", "These energies put the crystal 11 meV per atom above its competing phases of other formulas, which is within the functional's error, so it is taken as level with them, which narrows the chemical potentials' range or fixes them.", "At a charge of +1 the defect can capture an electron from the conduction-band bottom, which frees 5.64 eV. The atoms then move, by 1.8 amu^½ Å in mass-weighted distance, and give 1.06 eV to phonons, so the emission peaks at 4.58 eV. Of that relaxation, 0.31 eV is the correction for the cell's size, mostly for the ions' polarisation beyond it. The motion and its forces are only those within the cell. By the forces that set off that motion, the phonons' mean energy is 65 meV, and so the Huang–Rhys factor is 16. That makes the band 0.62 eV wide at half its height in the cold, and 0.67 eV at 300 K. The two states' parabolas cross 4.9 eV up, which is the classical barrier to capture without light. Any error in HSE06's gap passes into these energies. Stiff modes rule the phonons' mean energy, so the Huang–Rhys factor is a lower bound. This isn't the light of a transition within Sm's own d or f shells, which wasn't calculated. The electron is taken from its band's edge, though by this method it first traps itself in this crystal, by perhaps 0.24 eV, which would lower the zero-phonon line by as much. In our tests in GaN, this method's emission peaks were 0.15 to 0.9 eV too low.", "By this method a hole also traps itself in the perfect crystal, by 0.46 eV, so no more than the rest of its depth binds it to the defect.", "With two or more holes, this defect may have a lower structure than the search found, since the atoms around it can then bond or move in more ways than were tried. So the values that this is likeliest to change aren't given, and the others are for the structures that were found.", "The remaining notes are on the crystal's structure and ground state.", "Learned potentials relaxed some other structures of this formula and put them higher, and DFT didn't calculate them, so one may still be lower."]}, "run_times": {"this_property": ["Our DFT code, r²SCAN single point, 2 runs: 9 s (20 atoms, 54 k-points) and 60 s (80 atoms, 1 k-point) on 4 vCPUs (Intel Xeon).", "Our DFT code, r²SCAN single point, 3 runs (80 atoms, 1 k-point): from 10 s to 11 s (charged cell) on 16 vCPUs (Intel Xeon), summing to 32 s.", "Our DFT code, HSE06 single point with band energies (20 atoms, 3×3×3 k-mesh, bands at 4 k-points): 95 s on 16 vCPUs (Intel Xeon).", "Our DFT code, r²SCAN single point with band energies, 2 runs (20 atoms, 81 k-points): 8 s (bands at 4 k-points) and 28 s (bands at 14 k-points) on 4 vCPUs (Intel Xeon).", "Our DFT code, r²SCAN DFPT Γ-point phonons, permittivity and Born charges with their ground state (20 atoms, 54 k-points, further k-points of its own for the field's response): 75 s on 4 vCPUs (AMD EPYC 9R45).", "pydefect, finite-size charge corrections, 23 runs: 2 to 4 s each on 4 vCPUs, summing to 59 s.", "Its runs, timed or not, include those on the perfect crystal, and any on an element, but not those behind its hull of competing phases."]}}